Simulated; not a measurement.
{"formula": "Pb2NbO2(SeO3)2Cl", "space_group": "P2_1", "property": "point defect", "of": {"defect": "Nb on Pb's site", "site": ["Pb", "2a", 0.3122, 0.4523, 0.5213]}, "method": {"name": "HSE06 supercell at one k-point, with the atoms held where r²SCAN left them after a search in PBEsol, and corrected for its size", "program": "VASP 6.6.1, with our DFT code for the band gap and the permittivities, and pydefect 0.10.1 for the correction"}, "notes": ["Where Nb has a partly filled d or f shell, its levels are less sure, since its structures and spins come from semilocal functionals, and a hybrid too can misplace such a shell.", "Each charge's spin was chosen at a k-point that splits degenerate levels, and in PBEsol unless another came close there, so a higher one may be the true one. Only the nearest neighbours are listed, so longer bonds may be left out.", "In such a compound of Nb and Pb, HSE06's gap may be too wide as well as too narrow, and the levels' depths err with it.", "The remaining notes are on the crystal's structure and ground state.", "The gap in r²SCAN is typically 20 to 30% too narrow, by our tests."], "caution": "Some of these results are doubtful; see the notes after them.", "values": {"host_band_gap_eV": 3.59, "stable_charges": [3, 2, 1, 0], "further_charges_may_be_stable": true, "transition_levels": [{"charges": "+3/+2", "above_valence_band_eV": 2.11, "below_conduction_band_eV": 1.48}, {"charges": "+2/+1", "above_valence_band_eV": 2.58, "below_conduction_band_eV": 1.01}, {"charges": "+1/0", "above_valence_band_eV": null, "below_conduction_band_eV": null}]}, "structure": {"cell": {"a": 8.656, "b": 5.429, "c": 10.803, "beta": 112.31}, "sites": [["Pb", "2a", 0.1837, 0, 0.202], ["Pb", "2a", 0.3122, 0.4523, 0.5213], ["Nb", "2a", 0.342, 0.4465, 0.9302], ["Se", "2a", 0.1142, 0.9479, 0.7932], ["Se", "2a", 0.483, 0.4443, 0.2715], ["Cl", "2a", 0.1421, 0.9306, 0.4523], ["O", "2a", 0.0918, 0.3998, 0.2654], ["O", "2a", 0.1262, 0.2184, 0.8807], ["O", "2a", 0.1759, 0.7344, 0.923], ["O", "2a", 0.3185, 0.3815, 0.1267], ["O", "2a", 0.3289, 0.505, 0.7648], ["O", "2a", 0.421, 0.6967, 0.3339], ["O", "2a", 0.4383, 0.2198, 0.3672], ["O", "2a", 0.4695, 0.1415, 0.9637]], "relaxed_in": "r²SCAN", "starting_structure": "a measured one from the Crystallography Open Database"}, "ground_state": {"method": "r²SCAN", "program": "our DFT code", "energy_above_hull_meV_per_atom": 0, "magnetic_order": "none"}, "notes_on_the_results": {"notes": ["Charges from +3 to +1 were calculated, in a supercell of 56 atoms whose images lie 10.2 Å apart. There, at one mean-value k-point, away from Γ, VASP relaxed 14 defect structures with PBEsol, and then, with r²SCAN, the best at each charge that the defect held. A relaxation stops, often at its first step in the second functional, once it is predicted to gain under 4 meV more in the first or 8 meV in the second, and that gain is counted. One that runs out of steps may have up to 50 meV left. The size correction (after Kumagai and Oba) uses a static permittivity of 13 to 29 by axis. Of two sites it is on the one that is lowest at a charge of +3, by 0.22 eV in PBEsol. Its other charges were started only there, and on another site its levels may differ.", "VASP then ran HSE06 on three of the defect's structures and on the perfect cell, with the atoms held. Those are the states that were stable in r²SCAN or might become so, with any other spin that lay lowest in PBEsol but that neither of the two could hold, and the hybrid hasn't tested any other charge. The valence-band top is the perfect cell's highest level, moved by r²SCAN's step from its k-point to the true top, and the gap of 3.6 eV is HSE06's by our DFT code. These values leave out spin–orbit coupling, which hardly changes the ground state's gap.", "As the Fermi level rises through the gap, the defect's charge goes from +3 to +2, then +1, then 0. (+3/+2) lies 2.11 eV above the valence-band top and 1.48 eV below the conduction-band bottom. (+2/+1) lies 2.58 eV above the valence-band top and 1.01 eV below the conduction-band bottom. (+1/0) isn't settled: at a charge of 0, a further electron may well be held like the one before it, but this method can't show by how much. It isn't known whether the defect can turn negative.", "Counting from the valence-band top, the study from r²SCAN's energies, in the same gap, has (+3/+2) at 2.27 eV; (+2/+1) at 2.62 eV; (+1/0) not settled.", "At a charge of +3, it has 4 O at 1.83 to 2.30 Å and 2 Cl at 2.43 Å, where Pb had 6 O at 2.50 to 2.86 Å and 2 Cl at 2.94 to 3.15 Å (of which 2 O are now 3.64 to 3.83 Å away), and lies 0.7 Å off the site, and 2 Cl atoms have moved 0.9 to 1.0 Å towards the defect's site. At a charge of +2, with one unpaired electron and 90% of the atoms' spin on one Nb, it has 4 O at 1.99 to 2.17 Å and 2 Cl at 2.52 Å, where Pb had 6 O at 2.50 to 2.86 Å and 2 Cl at 2.94 to 3.15 Å (of which 2 O are now 3.50 to 3.74 Å away), and lies 0.6 Å off the site, and 2 Cl atoms have moved 0.8 Å towards the defect's site. At a charge of +1, with two unpaired electrons and 87% of the atoms' spin on one Nb, it has 4 O at 2.13 to 2.29 Å and 2 Cl at 2.63 Å, where Pb had 6 O at 2.50 to 2.86 Å and 2 Cl at 2.94 to 3.15 Å (of which 2 O are now 3.05 to 3.48 Å away), and lies 0.4 Å off the site.", "At a charge of +3, HSE06 leaves a force of 1.2 eV/Å, net of any in the perfect cell, on an atom, so that state might gain up to some tenths of an eV by relaxing."], "on_the_method": {"known_error": "This sort of defect wasn't checked systematically, but donors' levels deeper than 0.1 eV were 0.3 eV from measured ones on average, and anion vacancies' 0.5 eV."}}, "run_times": {"this_property": ["Our DFT code, r²SCAN single point (28 atoms, 24 k-points): 23 s on 4 vCPUs (AMD EPYC).", "Our DFT code, r²SCAN single point (28 atoms, 96 k-points): 22 s on 16 vCPUs (AMD EPYC).", "Our DFT code, HSE06 single point with band energies (28 atoms, 30 k-points, bands at 2 k-points): 3.6 min on 32 vCPUs (Intel Xeon).", "Our DFT code, r²SCAN single point with band energies (28 atoms, 50 k-points, bands at 4 k-points): 15 s on 16 vCPUs (AMD EPYC).", "Our DFT code, r²SCAN DFPT Γ-point phonons, permittivity and Born charges with their ground state (28 atoms, 36 k-points, further k-points of its own for the field's response): 2.9 min on 16 vCPUs (AMD EPYC).", "pydefect, finite-size charge corrections, 20 runs: 2 to 3 s each on 4 vCPUs (AMD EPYC), summing to 47 s.", "Its runs, timed or not, include those on the perfect crystal, and the semilocal search for the defect's structures."]}}